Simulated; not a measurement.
{"formula": "La4YAg5", "space_group": "P4/mmm", "property": "plasma frequency and Fermi velocity", "method": {"name": "r²SCAN", "program": "The DFT code and BoltzTraP2 26.3.1", "known_error": "In our tests on 28 metals, its plasma frequencies missed the measured ones by 13% in the median and were mostly too high, most of all in the magnets Fe and FeSn, at 1.7 and 2.6 times the measured."}, "notes": ["BoltzTraP2 interpolated the bands from 220 irreducible k-points. The sums over the Fermi surface are at 300 K, without spin–orbit coupling. The plasma frequency is Drude's, unscreened. All electrons are taken to have one mean free path λ, which isn't calculated. Correlations that make electrons heavier are left out."], "values": {"plasma_frequency_eV": 4.46, "rms_fermi_velocity_1e5_m_per_s": 5.35, "resistivity_times_mean_free_path_1e-16_ohm_m2": 13.8, "lowest_plasma_frequency_eV": 3.71, "highest_plasma_frequency_eV": 4.79, "resistivity_times_mean_free_path_along_best_axis_1e-16_ohm_m2": 12.1, "resistivity_times_mean_free_path_along_worst_axis_1e-16_ohm_m2": 19.2}, "structure": {"cell": {"a": 3.77, "c": 18.966}, "sites": [["La", "2g", 0, 0, 0.1942], ["La", "2g", 0, 0, 0.3982], ["Y", "1a", 0, 0, 0], ["Ag", "1d", 0.5, 0.5, 0.5], ["Ag", "2h", 0.5, 0.5, 0.0867], ["Ag", "2h", 0.5, 0.5, 0.2963]], "relaxed_in": "r²SCAN", "starting_structure": "a calculated one from the Alexandria database"}, "ground_state": {"method": "r²SCAN", "program": "dft", "energy_above_hull_meV_per_atom": 12, "magnetic_order": "none"}, "notes_on_the_results": {"notes": ["The plasma frequency is 4.79 eV in the ab plane and 3.71 along c, with a root mean square of 4.46. On their own k-mesh, these sums have 0.72 states per eV and atom at the Fermi level.", "The resistivity times λ is 12.1 × 10⁻¹⁶ Ω m² in the ab plane and 19.2 along c, with a harmonic mean of 13.8."]}, "run_times": {"this_property": ["r²SCAN single point with band energies (10 atoms, 256 k-points, bands at 44 k-points): 40 s on 4 vCPUs (AMD EPYC).", "r²SCAN single point with band energies, 4 runs (10 atoms, 256 k-points): from 11 s (bands at 100 k-points) to 31 s (bands at 320 k-points) on 16 vCPUs (AMD EPYC), summing to 87 s.", "BoltzTraP2, band interpolation and Boltzmann transport, 3 runs (10 atoms, 10 bands): from 4 s (44 irreducible k-points) to 5 s (220 irreducible k-points) on 4 vCPUs (AMD EPYC), summing to 13 s.", "Together these used 27 vCPU-minutes."]}}